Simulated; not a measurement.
{"formula": "MgRu2Ga2", "space_group": "P4/mbm", "property": "surface energy and work function", "of": {"face": "(1 0 0)", "termination": "half a plane of Mg, with Ga at 0.93 Å beneath it as cut"}, "method": {"name": "r²SCAN on a slab", "program": "dft", "known_error": "In our r²SCAN tests, work functions were 0.2 eV too low on average and up to 0.7 (37 faces of 16 crystals), and five elements' mean surface energies within 21% of measurement; compounds' are untested."}, "notes": ["The surface stress is rough: in our test on one face of a metal, it went from 0.8 to 1.9 N/m with the mesh and the thickness.", "The cut leaves half of one plane on each side, and a face that ends in a whole plane can have very different values.", "The slab is bare and stoichiometric. A learned potential (PET-OMat) chose its cut and starting positions, from which r²SCAN relaxed it. A reconstruction may have been missed, and no other thickness was tried."], "values": {"surface_energy_J_per_m2": 1.49, "work_function_eV": 3.85, "tensile_surface_stress_averaged_over_directions_N_per_m": 1.5, "outer_atoms_move_out_from_slab_middle_A": {"Mg": -0.25}}, "structure": {"cell": {"a": 6.911, "c": 3.076}, "sites": [["Mg", "2a", 0, 0, 0], ["Ru", "4h", 0.1606, 0.6606, 0.5], ["Ga", "4g", 0.3653, 0.8653, 0]], "relaxed_in": "r²SCAN", "starting_structure": "a calculated one from the Open Quantum Materials Database", "slab": {"atoms": 40, "thickness_A": 13.8, "surface_cell": {"a": 3.08, "b": 13.82, "gamma": 90.0}}}, "ground_state": {"method": "r²SCAN", "program": "dft", "energy_above_hull_meV_per_atom": 0, "magnetic_order": "none"}, "notes_on_the_results": {"notes": ["The cut breaks 18.8 Mg–Ru (3.02 Å), 18.8 Ru–Ga (2.56 Å), 9.4 Mg–Ga (2.69 Å), 4.7 Ga–Ga (2.63 Å) and 4.7 Ru–Ru (3.14 Å) bonds per nm², for the two new faces together.", "Another cut of this face gives 1.6 J/m², as the mean of its two sides."]}, "run_times": {"this_property": ["The learned potential PET-OMat, first guess at the structure, which DFT may not use (10 atoms): 8 s on 4 vCPUs (AMD EPYC).", "The learned potential PET-OMat, screening and relaxations of candidate slabs, 3 runs (at most 112 atoms): from 98 s (1 face) to 5.6 min (9 faces) on 16 vCPUs (AMD EPYC), summing to 9.6 min.", "r²SCAN relaxation in a fixed cell, 6 runs (cell with vacuum): from 34 s (30 atoms, 48 k-points, 5 steps) to 4.1 min (80 atoms, 24 k-points, 4 steps) on 16 vCPUs, summing to 11 min.", "r²SCAN single point, 11 runs: from 9 s (10 atoms, 1,440 k-points) to 3.2 min (80 atoms, 36 k-points, cell with vacuum) on 16 vCPUs, summing to 11 min.", "Together these used 8.4 vCPU-hours.", "These runs were for 6 cuts of its faces together."]}}